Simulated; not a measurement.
{"material": "amorphous SiO₂/largely crystalline HfO₂ with an oxide layer of Dy, at 3.6×10¹⁴ cations/cm²", "family": "thinner and thicker dipole layers between amorphous silica and largely crystalline hafnia", "design": {"dopant": "Dy", "codopant": null, "share": 50, "cations": 4}, "added_cations_1e14_per_cm2": {"Dy": 3.63}, "method": "Learned potentials made this structure. NEP89 quenched the two films, and PET-MAD relaxed them, and then, with every mass set to 25 u, melted the middle of the stack at 5000 K, held it at 3200 K for 4.5 ps, cooled it to 1400 K in 9 ps and then to 100 K, and relaxed it. r²SCAN in our DFT code at 500 eV (PAW, Γ point, dipole correction) then relaxed it for up to 12 steps, towards 0.12 eV/Å. Atoms tagged 0 stayed where the potentials put them, and those tagged 2 moved as one body. The undoped stacks' and crystalline oxides' values were calculated beforehand in our DFT code, with the same PAW files. A threshold shift is the vacuum step of a blank, which is the same stack with a layer of HfO₂, less this stack's. The learned potential is poor for open 4f shells, so it melted Y in place of Dy, and only the DFT relaxation tells the two apart. There Dy is trivalent, with its 4f electrons held in the core, so their levels are left out of the gap. The blank's layer has as many cations as this one. What HSE06 adds to the blank is taken from a blank with eight. No cell was tested for whether bonds still join the silica to the hafnia.", "check_against_measurements": "At this dose the method failed its check. With La, Al and Y, mean shifts from the blank were 0.165 V off, where predicting no shift gives 0.166, though the three came out in the measured order. From the stack with no layer, which wasn't the check's zero, they were 0.05 V off. The measured values were interpolated or scaled from other doses, and the other elements and quantities are unchecked at this one. Measured with Dy alone, in other stacks: about −0.25 V from a 1 nm cap, of which an unknown share reached the interface (Van Elshocht et al., Journal of Vacuum Science and Technology B 27, 209, 2009).", "limits": "There is no silicon channel, gate metal or fixed charge, and the layer was put at the interface by hand. The potentials have no explicit long-range electrostatics. PET-MAD's energies favour large dipoles more than r²SCAN's do, so it probably exaggerates differences between layers. The slab's free faces can set its gap. The melt's height is fixed by an assumed volume for each oxide, which the added thickness mostly repeats.", "note": "This is one small glass. Its step scatters from glass to glass by 0.6 to 1.2 V, depending on the layer, so only the mean of many is a prediction. A state's shares are as our DFT code divides it among the atoms, and another division would give other shares.", "caution": "Some of these results are doubtful; see the notes after them.", "zero_of_the_shifts": "The blank only adds HfO₂ to HfO₂, which should shift nothing, yet its vacuum step lies 0.21 ± 0.05 V from that of the stack with no layer, for an unknown cause. So the zero of these shifts is unsure by about that much, and those from the blank were mostly more negative than the measured ones. This layer's mean shift is negative from the blank and positive from the stack with no layer, so the calculation doesn't show which way it moves a threshold.", "threshold_shift_of_all_cells_V": {"mean": -0.096, "standard_error": 0.072, "cells": 127, "mean_from_the_stack_with_no_layer": 0.116}, "r2SCAN": {"vacuum_step_hafnia_less_silica_eV": -1.425, "slab_gap_eV": 4.077, "highest_filled_state_shares": {"Si": 0.0, "O": 0.94, "Hf": 0.06, "Dy": 0.0}, "lowest_empty_state_shares": {"Si": 0.0, "O": 0.39, "Hf": 0.61, "Dy": 0.0}, "threshold_shift_V": -0.176, "largest_force_left_eV_per_angstrom": 0.371, "dopants": {"Dy": {"effective_coordination_number": 5.6, "oxygen_bond_angstrom": 2.301, "share_of_its_oxygens_on_Si": 0.5, "share_of_its_oxygens_on_Hf": 0.86}}, "Si_O_Si_bridges": 39, "oxygens_on_one_Si": 18, "O_O_bonds": 0}, "structure_from_the_learned_potentials": {"cell_angstrom": [10.5, 10.5, 28.0], "elements": "Si Si O O Si O O Si O Si Si Si O O O O Si Si O O O O Si O O O O O Si O Si O O O O O Si O Si O Si O O O O O O O O O Si O Si Si Si Si O Si O O O O O Si Si O O O O O O Si O O O O O O Hf O O O O O Hf O O Hf O Hf O O Hf O O O Hf Hf O Hf Hf O O Hf O O O O Hf Hf O Hf Hf Hf O O O O Hf O O O O O O O Hf O Hf Hf O O Hf O O O O Hf Hf Hf O Hf O O Dy O O O Dy O Dy Dy O O", "tags": "1001111011100101110100101010010110101001110001111110100011100001001110101122122121122222211111211212222112122221212111122211111121222121212111221111111111", "positions_angstrom": [[3.242, 5.005, 17.83], [10.06, 7.42, 6.49], [2.42, 7.739, 7.629], [3.107, 8.158, 10.016], [9.886, 2.672, 15.357], [0.612, 3.461, 9.638], [6.256, 5.692, 10.286], [6.4, 3.985, 7.037], [5.606, 9.852, 10.77], [2.439, 1.506, 12.157], [8.146, 2.415, 11.616], [7.18, 6.887, 6.184], [9.618, 8.591, 7.542], [7.751, 2.458, 13.207], [2.889, 2.609, 8.553], [0.771, 9.416, 10.043], [0.374, 3.362, 11.234], [7.551, 4.908, 9.73], [6.654, 5.325, 6.094], [10.359, 4.802, 11.748], [2.307, 5.9, 5.833], [6.117, 7.909, 5.454], [5.022, 5.146, 11.23], [0.992, 3.598, 7.027], [4.213, 4.159, 10.192], [8.722, 7.001, 5.624], [9.257, 7.069, 12.246], [6.251, 1.048, 8.601], [8.091, 9.01, 7.907], [7.724, 3.69, 10.779], [3.432, 8.661, 8.479], [2.242, 0.914, 10.676], [6.06, 8.847, 15.94], [0.709, 1.144, 8.474], [9.746, 2.222, 11.524], [4.889, 4.062, 7.606], [9.906, 6.188, 11.045], [2.571, 5.163, 8.307], [4.986, 8.916, 6.078], [0.713, 6.868, 10.403], [1.597, 0.158, 9.42], [10.26, 1.381, 18.278], [0.806, 8.001, 5.586], [0.138, 6.085, 7.251], [6.625, 2.439, 6.456], [4.422, 8.895, 13.139], [7.484, 1.083, 10.993], [6.886, 8.152, 12.415], [1.641, 2.953, 12.124], [8.834, 5.883, 9.869], [1.607, 8.184, 10.729], [2.778, 10.134, 8.472], [8.241, 7.82, 13.252], [1.266, 2.675, 8.362], [3.678, 4.028, 8.673], [6.469, 0.862, 6.976], [4.1, 6.315, 11.748], [5.732, 9.301, 12.304], [3.071, 8.818, 15.333], [7.447, 4.266, 8.236], [7.717, 10.283, 6.92], [4.834, 8.659, 7.685], [3.55, 8.438, 5.392], [6.74, 0.155, 9.902], [1.484, 5.181, 7.082], [7.299, 7.582, 7.67], [3.964, 1.912, 12.437], [7.805, 9.532, 9.401], [9.806, 1.199, 14.696], [5.354, 0.035, 6.051], [1.658, 8.319, 12.35], [2.321, 7.546, 6.014], [0.659, 9.237, 16.458], [10.042, 4.054, 18.552], [3.68, 4.327, 22.557], [6.125, 7.821, 22.605], [5.534, 3.636, 15.364], [6.445, 6.069, 20.793], [7.562, 0.822, 21.072], [0.911, 5.841, 16.967], [3.724, 6.066, 20.596], [6.156, 0.0, 13.328], [2.845, 4.063, 16.555], [8.978, 9.569, 20.596], [7.562, 4.32, 21.079], [8.932, 7.822, 22.553], [3.679, 0.822, 22.548], [2.313, 7.818, 21.074], [6.12, 0.817, 22.598], [1.309, 4.842, 15.212], [4.655, 4.306, 18.248], [0.818, 2.824, 16.096], [1.176, 2.753, 18.082], [1.414, 6.855, 14.832], [8.926, 0.824, 22.549], [8.352, 9.543, 16.986], [7.584, 7.689, 16.632], [10.226, 6.069, 22.182], [1.261, 7.78, 18.768], [2.313, 4.321, 21.079], [4.978, 9.567, 22.176], [6.444, 2.572, 20.79], [1.198, 9.57, 20.794], [6.09, 5.727, 18.501], [2.881, 4.736, 13.983], [6.124, 4.316, 22.608], [8.587, 2.981, 16.313], [8.972, 2.575, 20.596], [4.976, 6.068, 22.184], [2.31, 0.821, 21.077], [3.723, 2.577, 20.598], [10.499, 6.047, 18.772], [7.565, 7.819, 21.078], [4.475, 2.322, 16.989], [1.194, 6.069, 20.787], [7.848, 0.723, 19.004], [9.967, 4.086, 14.504], [7.454, 4.381, 19.016], [8.415, 2.633, 18.401], [8.93, 4.327, 22.554], [3.726, 9.567, 20.592], [1.193, 2.57, 20.787], [2.872, 1.827, 18.17], [6.352, 2.152, 17.748], [2.106, 4.565, 18.949], [6.649, 7.651, 18.531], [4.294, 3.305, 13.818], [4.676, 0.21, 17.092], [10.225, 9.569, 22.183], [4.642, 10.073, 15.065], [0.875, 7.817, 22.604], [0.869, 0.821, 22.606], [4.975, 2.57, 22.183], [3.557, 6.548, 17.499], [0.873, 4.317, 22.604], [6.895, 5.716, 16.699], [3.682, 7.82, 22.547], [1.924, 7.713, 16.725], [10.224, 2.57, 22.181], [6.638, 0.096, 17.452], [4.013, 1.589, 15.099], [7.92, 0.607, 14.096], [6.449, 9.568, 20.785], [8.972, 6.072, 20.596], [10.028, 9.578, 18.34], [5.555, 4.35, 12.596], [6.87, 0.864, 15.628], [1.829, 0.574, 13.304], [0.759, 9.584, 14.226], [8.92, 9.263, 13.728], [3.161, 7.125, 13.415], [7.403, 4.503, 14.897], [9.22, 7.26, 17.936], [7.966, 6.899, 14.587]]}, "structure_after_r2SCAN": {"cell_angstrom": [10.5, 10.5, 28.0], "elements": "Si Si O O Si O O Si O Si Si Si O O O O Si Si O O O O Si O O O O O Si O Si O O O O O Si O Si O Si O O O O O O O O O Si O Si Si Si Si O Si O O O O O Si Si O O O O O O Si O O O O O O Hf O O O O O Hf O O Hf O Hf O O Hf O O O Hf Hf O Hf Hf O O Hf O O O O Hf Hf O Hf Hf Hf O O O O Hf O O O O O O O Hf O Hf Hf O O Hf O O O O Hf Hf Hf O Hf O O Dy O O O Dy O Dy Dy O O", "tags": "1001111011100101110100101010010110101001110001111110100011100001001110101122122121122222211111211212222112122221212111122211111121222121212111221111111111", "positions_angstrom": [[3.144, 4.995, 17.465], [10.06, 7.42, 6.49], [2.42, 7.739, 7.629], [3.13, 8.153, 10.0], [9.732, 2.667, 14.961], [0.645, 3.439, 9.665], [6.335, 5.662, 10.294], [6.4, 3.985, 7.037], [5.569, 9.9, 10.661], [2.516, 1.454, 12.119], [8.162, 2.339, 11.669], [7.18, 6.887, 6.184], [9.618, 8.591, 7.542], [7.709, 2.347, 13.236], [2.889, 2.609, 8.553], [0.76, 9.404, 9.983], [0.429, 3.348, 11.263], [7.597, 4.827, 9.748], [6.654, 5.325, 6.094], [10.535, 4.846, 11.74], [2.307, 5.9, 5.833], [6.117, 7.909, 5.454], [5.065, 5.178, 11.209], [0.992, 3.598, 7.027], [4.221, 4.196, 10.19], [8.722, 7.001, 5.624], [9.307, 7.112, 12.028], [6.251, 1.048, 8.601], [8.091, 9.01, 7.907], [7.739, 3.647, 10.849], [3.432, 8.661, 8.479], [2.231, 0.924, 10.639], [5.903, 8.824, 15.665], [0.709, 1.144, 8.474], [9.777, 2.257, 11.584], [4.889, 4.062, 7.606], [10.0, 6.149, 10.928], [2.571, 5.163, 8.307], [4.986, 8.916, 6.078], [0.769, 6.836, 10.233], [1.59, 0.155, 9.398], [10.088, 1.48, 17.842], [0.806, 8.001, 5.586], [0.138, 6.085, 7.251], [6.625, 2.439, 6.456], [4.408, 8.988, 12.962], [7.568, 1.054, 10.926], [6.863, 8.106, 12.156], [1.677, 2.893, 12.183], [8.93, 5.732, 9.801], [1.606, 8.162, 10.626], [2.778, 10.134, 8.472], [8.223, 7.812, 12.982], [1.266, 2.675, 8.362], [3.678, 4.028, 8.673], [6.469, 0.862, 6.976], [4.213, 6.398, 11.708], [5.76, 9.303, 12.16], [3.038, 8.788, 15.137], [7.447, 4.266, 8.236], [7.717, 10.283, 6.92], [4.834, 8.659, 7.685], [3.55, 8.438, 5.392], [6.765, 0.164, 9.871], [1.484, 5.181, 7.082], [7.299, 7.582, 7.67], [4.035, 1.929, 12.36], [7.818, 9.519, 9.397], [9.792, 1.142, 14.408], [5.354, 0.035, 6.051], [1.628, 8.297, 12.229], [2.321, 7.546, 6.014], [0.586, 9.299, 16.173], [9.856, 4.144, 18.127], [3.532, 4.379, 22.117], [5.977, 7.873, 22.165], [5.406, 3.614, 15.225], [6.297, 6.121, 20.353], [7.414, 0.873, 20.633], [0.808, 5.876, 16.631], [3.576, 6.118, 20.157], [6.302, -0.062, 13.187], [2.696, 4.029, 16.232], [8.831, 9.621, 20.156], [7.414, 4.372, 20.639], [8.785, 7.873, 22.114], [3.531, 0.874, 22.108], [2.165, 7.87, 20.635], [5.972, 0.868, 22.158], [1.088, 4.95, 14.85], [4.536, 4.292, 17.929], [0.645, 2.938, 15.703], [1.013, 2.847, 17.684], [1.237, 6.983, 14.55], [8.778, 0.875, 22.109], [8.2, 9.788, 16.285], [7.496, 7.717, 16.195], [10.079, 6.121, 21.742], [1.203, 7.779, 18.45], [2.166, 4.372, 20.639], [4.83, 9.619, 21.736], [6.296, 2.623, 20.351], [1.051, 9.622, 20.355], [5.898, 5.829, 18.082], [2.769, 4.898, 13.787], [5.976, 4.368, 22.168], [8.384, 2.761, 15.908], [8.824, 2.626, 20.157], [4.828, 6.12, 21.744], [2.162, 0.873, 20.637], [3.575, 2.629, 20.158], [10.337, 6.128, 18.382], [7.417, 7.871, 20.638], [4.302, 2.254, 16.853], [1.046, 6.12, 20.348], [7.821, 0.643, 18.561], [9.704, 4.133, 14.201], [7.255, 4.438, 18.565], [8.229, 2.642, 17.99], [8.783, 4.379, 22.114], [3.578, 9.619, 20.152], [1.045, 2.622, 20.347], [2.605, 1.783, 17.944], [6.154, 2.037, 17.631], [1.972, 4.611, 18.558], [6.604, 7.783, 18.16], [4.103, 3.353, 13.774], [4.407, 0.128, 16.944], [10.078, 9.62, 21.744], [4.51, 10.186, 14.802], [0.727, 7.869, 22.164], [0.721, 0.873, 22.166], [4.827, 2.621, 21.744], [3.533, 6.524, 17.136], [0.726, 4.369, 22.165], [6.717, 5.819, 16.3], [3.534, 7.872, 22.107], [1.832, 7.774, 16.45], [10.076, 2.622, 21.742], [6.353, -0.046, 17.265], [3.751, 1.65, 14.979], [7.848, 0.44, 14.352], [6.301, 9.62, 20.345], [8.824, 6.123, 20.156], [9.789, 9.759, 17.904], [5.547, 4.382, 12.617], [6.29, 0.855, 15.461], [2.012, 0.462, 13.256], [0.659, 9.554, 13.972], [8.86, 9.217, 13.551], [3.156, 7.202, 13.326], [7.193, 4.461, 14.459], [9.136, 7.434, 17.488], [7.904, 6.853, 14.27]]}, "notes_on_the_results": {"known_limit": "Where our DFT code holds a lanthanide's 4f shell in the core, it uses pslibrary's PAW files with an added f projector. That projector was set by agreement with VASP, so a repeat in VASP isn't wholly independent. "}, "run_times": ["melt and quench of 2 cells with the learned potential PET-MAD, 64 runs (154 atoms): 2,453 to 8,651 s each on 4 vCPUs (AMD EPYC, Intel Xeon).", "r²SCAN relaxation in our DFT code, 128 runs (154 atoms): 119 to 1,497 s each on 16 vCPUs (AMD EPYC, Intel Xeon).", "HSE06 single point in our DFT code, 4 runs (154 atoms): 420 to 805 s each on 16 vCPUs (AMD EPYC, Intel Xeon)."]}